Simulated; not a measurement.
{"material": "amorphous SiO₂/largely crystalline HfO₂ with an oxide layer of 75% Be and 25% Ti", "family": "dipole layers between amorphous silica and largely crystalline hafnia", "design": {"dopant": "Ti", "codopant": "Be", "share": 75}, "added_cations_1e14_per_cm2": {"Be": 5.44, "Ti": 1.81}, "method": "Learned potentials made this structure. NEP89 quenched the two films, and PET-MAD relaxed them, and then, with every mass set to 25 u, melted the middle of the stack at 5000 K, held it at 3200 K for 4.5 ps, cooled it to 1400 K in 9 ps and then to 100 K, and relaxed it. r²SCAN at 500 eV (PAW, Γ point, dipole correction) then relaxed it for up to 12 steps, towards 0.12 eV/Å. Atoms tagged 0 stayed where the potentials put them, and those tagged 2 moved as one body. The undoped stacks' and crystalline oxides' values were calculated beforehand in the DFT code, with the same PAW files. A threshold shift is the vacuum step of a blank, which is the same stack with a layer of HfO₂, less this stack's.", "check_against_measurements": "This method missed its check: for six elements, differences between mean shifts were 0.32 V off, where 0.25 was allowed and predicting no change gives 0.44. That supports a large change's direction, and not its size. The other quantities are unchecked. No measured shift was compared for Be. Measured with Ti alone, in other stacks: about +0.25 V for 1 nm of its oxide (Maeng et al., Applied Physics Letters 96, 082905, 2010).", "limits": "There is no silicon channel, gate metal or fixed charge, and the layer was put at the interface by hand. The potentials have no explicit long-range electrostatics. PET-MAD's energies favour large dipoles more than r²SCAN's do, so it probably exaggerates differences between layers. The slab's free faces can set its gap. The melt's height is fixed by an assumed volume for each oxide, which the added thickness mostly repeats.", "note": "This is one small glass. Its step scatters from glass to glass by 0.6 to 1.2 V, depending on the layer, so only the mean of many is a prediction. A state's shares are as the DFT code divides it among the atoms, and another division would give other shares.", "zero_of_the_shifts": "The blank only adds HfO₂ to HfO₂, which should shift nothing, yet its vacuum step lies 0.26 ± 0.05 V from that of the stack with no layer, for an unknown cause. So the zero of these shifts is unsure by about that much, and those from the blank were mostly more negative than the measured ones.", "threshold_shift_of_all_cells_V": {"mean": 0.125, "standard_error": 0.074, "cells": 128, "mean_from_the_stack_with_no_layer": 0.389}, "r2SCAN": {"vacuum_step_hafnia_less_silica_eV": -1.848, "slab_gap_eV": 3.118, "highest_filled_state_shares": {"O": 0.95, "Si": 0.02, "Hf": 0.02, "Be": 0.01, "Ti": 0.01}, "lowest_empty_state_shares": {"O": 0.2, "Si": 0.0, "Hf": 0.03, "Be": 0.01, "Ti": 0.75}, "threshold_shift_V": 0.558, "largest_force_left_eV_per_angstrom": 0.061, "dopants": {"Be": {"effective_coordination_number": 3.05, "oxygen_bond_angstrom": 1.565, "share_of_its_oxygens_on_Si": 0.24, "share_of_its_oxygens_on_Hf": 0.59}, "Ti": {"effective_coordination_number": 4.3, "oxygen_bond_angstrom": 1.863, "share_of_its_oxygens_on_Si": 0.14, "share_of_its_oxygens_on_Hf": 0.43}}, "Si_O_Si_bridges": 44, "oxygens_on_one_Si": 8, "O_O_bonds": 0}, "structure_from_the_learned_potentials": {"cell_angstrom": [10.5, 10.5, 28.0], "elements": "O Si O Si O O O Si Si Si Si O O O O O O O Si O O O O O O O O Si Si O O O Si Si Si Si O O O O O Si O Si Si O O Si O O O Si Si Si O O Si O O O O O O O O O O Si Si O O Si O O O Hf Hf O O O O Hf Hf O O Hf O O O Hf Hf O Hf O O O O O O Hf Hf Hf O Hf Hf O O O O O O O O O Hf Hf Hf O O O O Hf Hf O O O Hf O O Hf O Hf Hf O Hf O O O O Hf O O O O O O O Be Ti Ti O O O Be Be Be O Be Be O O O", "tags": "000111001000100001110011001000101100001100001110000111111100111110111110122111221122221221111121112222111211111111122221222222111121212122122222111111111111111111", "positions_angstrom": [[5.39, 8.342, 5.836], [2.246, 3.444, 5.92], [2.34, 6.485, 7.904], [2.509, 8.907, 11.428], [8.99, 5.24, 10.608], [9.308, 9.7, 13.1], [1.194, 2.421, 5.202], [0.856, 8.887, 6.418], [7.948, 4.18, 10.028], [4.861, 2.137, 6.534], [2.404, 6.354, 6.275], [0.125, 1.775, 7.527], [9.715, 9.141, 10.386], [1.341, 10.381, 5.981], [5.27, 7.155, 8.151], [6.27, 3.005, 6.546], [5.158, 4.375, 8.394], [4.299, 3.108, 10.636], [1.774, 1.262, 11.24], [5.443, 6.47, 12.434], [3.773, 2.955, 5.627], [7.704, 4.504, 8.43], [1.07, 8.775, 12.197], [5.05, 3.929, 13.078], [3.962, 6.274, 5.906], [1.108, 8.76, 8.016], [2.507, 8.018, 10.083], [6.443, 4.4, 7.399], [5.823, 9.786, 6.449], [7.312, 9.922, 5.86], [7.648, 0.066, 10.429], [1.628, 7.661, 5.68], [5.508, 5.415, 13.657], [5.516, 3.326, 11.698], [0.986, 2.712, 8.507], [5.941, 8.342, 9.007], [6.418, 5.698, 6.407], [5.719, 9.681, 8.078], [2.748, 10.463, 11.047], [8.927, 6.351, 16.706], [4.353, 1.982, 8.085], [0.433, 1.247, 6.024], [5.031, 0.62, 5.976], [8.786, 10.09, 6.413], [10.268, 9.711, 11.822], [5.319, 8.338, 10.479], [3.609, 8.319, 12.433], [1.553, 7.498, 8.917], [9.752, 8.802, 6.15], [9.444, 0.815, 5.561], [1.853, 4.984, 5.584], [1.828, 2.206, 14.176], [0.075, 5.172, 10.214], [5.185, 8.034, 12.081], [0.269, 0.72, 11.528], [6.071, 6.221, 17.038], [7.273, 1.595, 10.535], [6.337, 2.141, 9.361], [0.121, 3.906, 9.154], [8.699, 10.322, 8.028], [7.564, 8.231, 9.157], [6.593, 4.307, 10.96], [6.998, 5.221, 14.222], [0.349, 6.593, 9.477], [1.715, 2.01, 9.795], [2.088, 3.343, 7.518], [2.287, 2.015, 12.598], [8.468, 9.545, 9.445], [4.939, 2.961, 9.162], [8.486, 2.662, 10.443], [6.271, 1.804, 11.899], [5.295, 6.881, 6.549], [9.22, 3.926, 15.677], [7.765, 0.62, 22.794], [7.437, 9.37, 20.981], [4.975, 5.91, 18.573], [7.415, 7.671, 17.226], [0.367, 2.296, 16.982], [10.206, 0.625, 22.743], [4.909, 9.377, 20.784], [0.851, 5.582, 16.831], [2.837, 5.209, 15.655], [1.075, 4.12, 21.269], [2.514, 4.119, 22.796], [4.956, 7.625, 22.743], [8.911, 5.87, 22.369], [8.951, 4.243, 18.712], [7.765, 4.12, 22.798], [2.188, 2.37, 20.982], [1.851, 0.929, 17.158], [9.451, 9.394, 15.068], [3.224, 9.944, 17.765], [7.352, 0.589, 16.623], [0.773, 0.666, 19.124], [2.515, 0.619, 22.796], [5.778, 0.606, 19.18], [9.109, 0.92, 15.63], [0.069, 7.722, 15.013], [7.437, 2.372, 20.982], [3.66, 5.87, 22.37], [3.661, 9.369, 22.369], [6.325, 4.122, 21.271], [2.132, 0.933, 15.194], [9.988, 5.917, 18.559], [9.879, 2.52, 18.724], [2.187, 9.37, 20.981], [3.396, 4.86, 17.687], [8.834, 7.632, 18.825], [3.703, 7.561, 18.593], [1.074, 4.048, 19.121], [7.683, 8.453, 15.067], [5.846, 4.13, 19.148], [8.672, 0.89, 18.486], [0.264, 2.506, 14.223], [5.081, 2.392, 18.569], [1.074, 0.62, 21.27], [8.911, 2.371, 22.371], [10.206, 4.126, 22.74], [10.16, 2.377, 20.785], [8.668, 9.364, 17.052], [7.766, 7.62, 22.795], [1.075, 7.62, 21.267], [8.91, 9.37, 22.37], [2.515, 7.619, 22.794], [10.159, 9.38, 20.784], [10.159, 5.879, 20.784], [9.836, 9.592, 18.666], [6.136, 9.408, 17.105], [3.094, 2.355, 18.097], [2.142, 8.191, 17.525], [2.187, 5.869, 20.981], [4.934, 9.285, 18.684], [6.325, 7.62, 21.27], [0.694, 9.63, 17.039], [6.324, 0.62, 21.269], [6.183, 7.668, 19.137], [7.438, 5.87, 20.983], [10.206, 7.625, 22.74], [2.58, 7.428, 15.782], [3.66, 2.369, 22.371], [4.91, 2.376, 20.787], [4.955, 4.124, 22.742], [4.956, 0.622, 22.742], [4.909, 5.879, 20.786], [6.198, 2.129, 16.998], [7.912, 2.51, 13.546], [2.645, 3.434, 14.895], [2.392, 3.798, 18.333], [8.406, 4.091, 14.064], [10.104, 5.752, 15.474], [6.684, 0.375, 14.614], [6.115, 8.997, 12.895], [0.879, 7.642, 19.015], [6.728, 9.352, 14.184], [6.923, 1.4, 13.506], [9.979, 2.33, 15.553], [9.712, 5.337, 13.576], [0.645, 5.311, 12.947], [1.512, 7.332, 14.664], [4.478, 5.753, 14.817], [0.972, 5.014, 11.52], [1.517, 5.854, 14.162]]}, "structure_after_r2SCAN": {"cell_angstrom": [10.5, 10.5, 28.0], "elements": "O Si O Si O O O Si Si Si Si O O O O O O O Si O O O O O O O O Si Si O O O Si Si Si Si O O O O O Si O Si Si O O Si O O O Si Si Si O O Si O O O O O O O O O O Si Si O O Si O O O Hf Hf O O O O Hf Hf O O Hf O O O Hf Hf O Hf O O O O O O Hf Hf Hf O Hf Hf O O O O O O O O O Hf Hf Hf O O O O Hf Hf O O O Hf O O Hf O Hf Hf O Hf O O O O Hf O O O O O O O Be Ti Ti O O O Be Be Be O Be Be O O O", "tags": "000111001000100001110011001000101100001100001110000111111100111110111110122111221122221221111121112222111211111111122221222222111121212122122222111111111111111111", "positions_angstrom": [[5.39, 8.342, 5.836], [2.246, 3.444, 5.92], [2.34, 6.485, 7.904], [2.527, 8.987, 11.414], [9.028, 5.219, 10.634], [9.294, 9.968, 12.996], [1.194, 2.421, 5.202], [0.856, 8.887, 6.418], [7.988, 4.182, 10.006], [4.861, 2.137, 6.534], [2.404, 6.354, 6.275], [0.125, 1.775, 7.527], [9.754, 9.224, 10.359], [1.341, 10.381, 5.981], [5.27, 7.155, 8.151], [6.27, 3.005, 6.546], [5.158, 4.375, 8.394], [4.34, 3.142, 10.646], [1.861, 1.365, 11.198], [5.49, 6.58, 12.275], [3.773, 2.955, 5.627], [7.704, 4.504, 8.43], [1.086, 8.908, 12.202], [5.149, 4.062, 13.057], [3.962, 6.274, 5.906], [1.108, 8.76, 8.016], [2.468, 8.051, 10.104], [6.443, 4.4, 7.399], [5.823, 9.786, 6.449], [7.312, 9.922, 5.86], [7.636, 0.077, 10.423], [1.628, 7.661, 5.68], [5.611, 5.581, 13.537], [5.566, 3.405, 11.683], [0.986, 2.712, 8.507], [5.941, 8.342, 9.007], [6.418, 5.698, 6.407], [5.719, 9.681, 8.078], [2.811, 10.541, 11.059], [9.005, 6.809, 16.547], [4.353, 1.982, 8.085], [0.433, 1.247, 6.024], [5.031, 0.62, 5.976], [8.786, 10.09, 6.413], [10.3, 9.851, 11.766], [5.289, 8.474, 10.458], [3.61, 8.394, 12.432], [1.553, 7.498, 8.917], [9.752, 8.802, 6.15], [9.444, 0.815, 5.561], [1.853, 4.984, 5.584], [1.882, 2.626, 13.99], [0.1, 5.195, 10.183], [5.195, 8.16, 12.059], [0.355, 0.839, 11.483], [6.13, 6.76, 16.825], [7.281, 1.61, 10.502], [6.333, 2.135, 9.341], [0.121, 3.906, 9.154], [8.699, 10.322, 8.028], [7.565, 8.232, 9.187], [6.635, 4.35, 10.915], [7.13, 5.483, 14.035], [0.309, 6.614, 9.421], [1.802, 2.041, 9.734], [2.088, 3.343, 7.518], [2.366, 2.252, 12.462], [8.464, 9.559, 9.445], [4.94, 2.962, 9.158], [8.507, 2.653, 10.379], [6.33, 1.885, 11.89], [5.295, 6.881, 6.549], [9.313, 4.384, 15.475], [7.874, 1.2, 22.57], [7.546, 9.95, 20.756], [5.044, 6.461, 18.356], [7.503, 8.165, 17.037], [0.486, 2.847, 16.774], [10.314, 1.205, 22.519], [5.017, 9.956, 20.56], [0.929, 6.068, 16.627], [2.901, 5.647, 15.452], [1.183, 4.7, 21.045], [2.623, 4.699, 22.571], [5.064, 8.204, 22.518], [9.019, 6.45, 22.145], [9.062, 4.781, 18.528], [7.874, 4.7, 22.574], [2.296, 2.95, 20.757], [1.944, 1.454, 16.981], [9.538, 9.844, 14.967], [3.31, 10.464, 17.515], [7.447, 1.116, 16.472], [0.881, 1.216, 18.901], [2.624, 1.199, 22.571], [5.881, 1.18, 18.936], [9.228, 1.415, 15.475], [0.199, 8.204, 14.895], [7.546, 2.951, 20.758], [3.768, 6.449, 22.146], [3.769, 9.948, 22.145], [6.433, 4.701, 21.046], [2.151, 1.365, 15.017], [10.11, 6.439, 18.353], [9.979, 3.059, 18.508], [2.296, 9.95, 20.757], [3.484, 5.372, 17.494], [8.95, 8.157, 18.632], [3.79, 8.115, 18.349], [1.182, 4.61, 18.909], [7.823, 8.76, 14.975], [5.953, 4.694, 18.926], [8.777, 1.437, 18.298], [0.327, 2.999, 13.999], [5.186, 2.968, 18.322], [1.182, 1.2, 21.046], [9.02, 2.95, 22.147], [10.314, 4.705, 22.515], [10.268, 2.957, 20.561], [8.722, 9.895, 16.898], [7.874, 8.2, 22.57], [1.183, 8.2, 21.043], [9.019, 9.95, 22.146], [2.623, 8.198, 22.569], [10.267, 9.959, 20.559], [10.267, 6.459, 20.56], [9.948, 10.094, 18.46], [6.221, 9.934, 16.896], [3.186, 2.883, 17.894], [2.241, 8.711, 17.254], [2.296, 6.448, 20.756], [5.02, 9.843, 18.454], [6.433, 8.2, 21.045], [0.762, 10.148, 16.817], [6.432, 1.199, 21.044], [6.268, 8.228, 18.924], [7.546, 6.449, 20.759], [10.314, 8.205, 22.516], [2.71, 7.873, 15.55], [3.768, 2.949, 22.147], [5.018, 2.956, 20.562], [5.064, 4.704, 22.518], [5.064, 1.202, 22.517], [5.017, 6.459, 20.561], [6.27, 2.674, 16.736], [8.028, 2.844, 13.377], [2.702, 3.86, 14.698], [2.487, 4.318, 18.125], [8.582, 4.44, 13.812], [10.155, 6.244, 15.281], [6.873, 0.651, 14.48], [6.086, 9.12, 12.917], [0.991, 8.216, 18.782], [6.828, 9.608, 14.098], [7.092, 1.687, 13.39], [10.078, 2.814, 15.367], [9.802, 5.838, 13.405], [0.737, 5.679, 12.811], [1.616, 7.789, 14.437], [4.618, 6.015, 14.697], [1.049, 5.121, 11.458], [1.61, 6.302, 13.959]]}, "run_times": ["melt and quench of 2 cells with the learned potential PET-MAD, 64 runs (162 atoms): 3,351 to 7,059 s each on 4 vCPUs (AMD EPYC).", "r²SCAN relaxation, 128 runs (162 atoms): 124 to 1,234 s each on 16 vCPUs (AMD EPYC, Intel Xeon).", "HSE06 single point, 4 runs (162 atoms): 381 to 1,154 s each on 16 vCPUs (AMD EPYC, Intel Xeon)."]}